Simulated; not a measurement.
{"material": "amorphous In₆₀Ga₄₀ oxide", "family": "amorphous oxide semiconductors", "design": {"base": "In", "second": "Ga", "second_percent": 40, "third": null, "third_percent": 0, "fourth": null, "fourth_percent": 0}, "nominal_atomic_percent": {"Ga": 16.0, "In": 24.0, "O": 60.0}, "method": "One cell of this glass, which learned potentials quenched from the melt and DFT then relaxed. One cell's values scatter about the glass's. Springs kept the hot anions from pairing. So fast a quench leaves more disorder than a real glass has, and the composition may really crystallise or unmix. VASP then calculated the cells in r²SCAN+rVV10 at one k-point, without spin. A cell counts as relaxed if no force is over 0.15 eV/Å. A learned potential proposes how the ions follow a strain or a field, and directions in which it slides are pinned. That can leave one cell's modulus a fifth too high. The moduli are Voigt's averages, an upper bound. Neighbours are counted within 1.32 times the cation's usual distance to its three nearest anions, and their means are over the cations. The mean bond length averages each kind of bond's median. The formation energy is from the elements' crystals and molecules, whose runs had their own cutoff and k-meshes, with no correction. The electrons' responses are plain r²SCAN's. ε∞ is from our DFT code, by perturbation theory on a 3×3×3 mesh, with the cells as VASP had relaxed them. The ions' part of κ is VASP's, with Born charges from a finite field at one k-point. The spectrum is VASP's, of independent electrons on a 3×3×3 mesh, with the empty bands raised by HSE06's shift. Tauc's line is fitted where α is 30,000 to 200,000 per cm, and no gap is given where it ends well below the cells' lowest transitions. The index is at 633 nm, from our DFT code's ε∞, with that spectrum's dispersion.", "check_against_measurements": {"summary": "Against measurements on dense films and bulk glasses of oxides and oxynitrides, this method's mean error, and its root-mean-square error in a change, were: density 1% low and 5% (45 cases); Young's modulus 18% low and 21% (29 cases); index 1% high and 3% (34 cases); dielectric constant κ 3% low and 37% (76 cases); Tauc gap 13% low and 23% (31 cases, and 1 with no value). Over amorphous materials of all sorts, they were 1% high and 2% for 50 bond lengths, and 1% high and 13% for 53 coordination numbers. No formation energy or thermal conductivity was compared. Those cases had ε∞ from VASP's finite field at one k-point, so the index and κ with our DFT code's ε∞ haven't been compared with measurements.", "properties": {"density": {"bar": "met", "least_change_taken_as_resolved": "12%"}, "Young's modulus": {"bar": "missed, with an error in a change of 21% (23% among films), against a bar of 11% and 64% for predicting no change", "least_change_taken_as_resolved": "26%"}, "refractive index": {"bar": "missed, with an error in a change of 4.1% among films, against a bar of 3.5% and 19% for predicting no change", "least_change_taken_as_resolved": "7%"}, "dielectric constant κ": {"bar": "missed, with an error in a change of 37% (45% among films), against a bar of 15% and 90% for predicting no change", "least_change_taken_as_resolved": "57%"}, "mean bond length": {"bar": "missed, with an error in a change of 2.7% among films, against a bar of 2% and 22% for predicting no change", "least_change_taken_as_resolved": "4%"}, "mean coordination number": {"bar": "missed, with an error in a change of 13% (15% among films), against a bar of 10% and 69% for predicting no change", "least_change_taken_as_resolved": "17%"}}}, "atoms_in_the_cell": {"Ga": 16, "In": 24, "O": 60}, "density_g_per_cm3": 6.461, "youngs_modulus_gpa": 120.516, "mean_coordination": 5.425, "mean_bond_length_angstrom": 2.079, "formation_energy_ev_per_atom": -1.874, "static_dielectric_constant": 16.577, "refractive_index": 2.11, "bulk_modulus_gpa": 113.699, "shear_modulus_gpa": 45.535, "electronic_dielectric_constant": 4.237, "hse06_gap_between_levels_at_gamma_ev": 2.603, "failures": [], "structure_from_the_learned_potential": {"cubic_cell_side_angstrom": 10.806, "positions_angstrom": {"Ga": [[5.689, 9.537, 4.75], [5.81, 2.843, 9.105], [6.332, 5.206, 7.325], [6.318, 10.754, 8.571], [10.079, 4.839, 7.579], [8.805, 6.415, 10.413], [7.854, 3.687, 0.697], [2.803, 9.18, 4.846], [9.586, 7.74, 8.036], [2.125, 9.389, 0.243], [1.153, 2.873, 7.003], [6.454, 7.909, 7.319], [4.85, 9.082, 2.051], [10.303, 5.48, 2.585], [9.287, 3.101, 4.753], [8.643, 10.257, 6.171]], "In": [[9.233, 1.97, 8.663], [0.597, 10.368, 8.271], [6.824, 6.645, 2.345], [3.83, 3.729, 0.643], [1.78, 3.473, 3.609], [8.522, 7.265, 4.942], [2.528, 0.839, 2.136], [4.448, 6.467, 5.038], [5.637, 3.475, 3.631], [2.604, 6.448, 2.325], [8.614, 9.816, 0.069], [5.125, 6.551, 10.261], [3.186, 4.958, 8.237], [10.424, 1.341, 1.115], [1.074, 6.218, 5.409], [0.462, 4.229, 0.04], [0.321, 0.523, 4.748], [6.768, 1.986, 6.203], [3.615, 1.226, 6.194], [0.177, 8.678, 2.425], [2.622, 1.717, 9.483], [6.286, 1.118, 0.929], [3.339, 8.668, 7.809], [8.074, 10.236, 3.214]], "O": [[9.232, 1.277, 4.375], [0.745, 10.3, 1.166], [4.945, 4.425, 9.538], [2.51, 10.254, 6.672], [6.987, 6.425, 6.099], [1.326, 4.719, 1.928], [2.576, 7.625, 5.881], [6.721, 10.506, 10.308], [10.578, 4.255, 4.084], [3.023, 2.724, 7.651], [6.409, 3.069, 1.739], [0.533, 6.892, 3.426], [3.456, 6.984, 8.983], [4.984, 2.38, 5.214], [6.942, 3.539, 7.692], [2.451, 10.173, 9.417], [6.407, 6.58, 8.62], [4.574, 5.208, 6.699], [5.55, 5.519, 3.556], [10.081, 3.766, 9.19], [1.715, 2.117, 5.383], [9.151, 6.027, 8.61], [5.79, 7.891, 0.997], [9.599, 3.329, 1.197], [5.087, 8.273, 5.994], [5.314, 1.352, 7.91], [1.43, 9.836, 3.813], [0.464, 8.355, 8.179], [4.11, 10.5, 4.599], [9.907, 3.19, 6.613], [10.004, 6.432, 6.275], [10.297, 0.093, 6.606], [1.217, 4.796, 7.145], [4.579, 1.948, 10.5], [10.188, 5.967, 0.723], [1.624, 1.964, 0.479], [0.773, 1.663, 8.35], [9.35, 9.252, 4.62], [4.136, 5.684, 1.127], [7.398, 5.515, 0.471], [7.012, 10.736, 5.273], [8.618, 6.062, 3.225], [3.82, 8.065, 3.359], [8.206, 8.642, 7.062], [7.869, 0.677, 7.624], [8.991, 8.777, 1.853], [2.32, 4.09, 9.947], [0.809, 1.651, 2.958], [2.682, 5.327, 4.275], [6.817, 8.339, 3.803], [8.443, 0.658, 1.53], [8.764, 8.133, 9.773], [7.487, 3.375, 4.797], [3.583, 10.141, 1.206], [5.995, 10.508, 2.494], [5.44, 9.209, 8.257], [3.596, 2.725, 2.571], [1.708, 7.838, 1.058], [7.407, 2.492, 10.111], [9.901, 0.36, 9.877]]}}, "structure_relaxed_by_dft": {"cubic_cell_side_angstrom": 10.748, "positions_angstrom": {"Ga": [[5.625, 9.631, 4.517], [5.788, 2.84, 9.112], [6.216, 5.18, 7.463], [6.2, 10.66, 8.576], [9.983, 4.825, 7.499], [8.748, 6.468, 10.341], [7.876, 3.688, 0.766], [2.812, 9.107, 4.804], [9.572, 7.72, 7.925], [2.077, 9.391, 0.263], [1.113, 2.82, 7.002], [6.315, 7.931, 7.249], [4.821, 8.987, 1.937], [10.2, 5.363, 2.572], [9.243, 3.035, 4.726], [8.562, 10.222, 6.155]], "In": [[9.036, 2.056, 8.621], [0.432, 10.374, 8.39], [6.87, 6.674, 2.289], [3.452, 3.593, 0.813], [1.788, 3.414, 3.653], [8.396, 7.225, 4.953], [2.781, 0.715, 2.49], [4.54, 6.49, 5.007], [5.61, 3.524, 3.655], [2.653, 6.377, 2.314], [8.603, 9.816, 0.109], [5.031, 6.465, 10.178], [3.13, 4.901, 8.123], [10.529, 1.366, 1.146], [1.08, 6.166, 5.346], [0.443, 4.363, 10.709], [0.332, 0.381, 4.756], [6.73, 1.995, 6.202], [3.577, 1.236, 6.155], [0.122, 8.5, 2.319], [2.705, 1.645, 9.424], [6.283, 1.156, 0.977], [3.092, 8.596, 7.795], [8.106, 10.199, 3.211]], "O": [[9.225, 1.224, 4.325], [0.497, 10.1, 0.989], [5.012, 4.501, 9.184], [2.526, 10.19, 6.506], [6.808, 6.402, 6.085], [1.476, 4.558, 1.835], [2.567, 7.55, 5.845], [6.663, 10.449, 10.315], [10.553, 4.185, 4.062], [3.007, 2.713, 7.593], [6.537, 3.019, 1.87], [0.557, 6.757, 3.351], [3.352, 6.9, 8.917], [4.97, 2.367, 5.222], [7.022, 3.508, 7.689], [2.397, 10.118, 9.332], [6.417, 6.669, 8.635], [4.529, 5.192, 6.613], [5.533, 5.552, 3.458], [9.995, 3.789, 9.137], [1.663, 2.059, 5.381], [9.108, 6.035, 8.559], [5.756, 7.812, 0.913], [9.658, 3.388, 1.254], [5.023, 8.425, 5.828], [5.229, 1.36, 7.944], [1.413, 9.675, 3.705], [0.529, 8.365, 8.024], [3.947, 10.584, 4.308], [9.825, 3.134, 6.594], [9.935, 6.408, 6.216], [10.213, 0.121, 6.631], [1.169, 4.761, 7.07], [4.615, 2.068, 10.519], [10.158, 6.033, 0.749], [1.903, 1.797, 0.599], [0.804, 1.676, 8.406], [9.35, 9.201, 4.624], [4.097, 5.527, 1.053], [7.404, 5.498, 0.467], [6.965, 10.74, 5.194], [8.562, 5.964, 3.261], [3.833, 8.021, 3.305], [8.121, 8.59, 7.001], [7.757, 0.637, 7.613], [8.829, 8.62, 1.84], [2.268, 4.022, 9.835], [0.913, 1.538, 2.979], [2.708, 5.269, 4.246], [6.82, 8.297, 3.776], [8.477, 0.683, 1.552], [8.884, 8.19, 9.698], [7.461, 3.37, 4.789], [3.572, 10.101, 1.158], [5.957, 10.408, 2.514], [5.25, 9.161, 8.225], [3.67, 2.679, 2.742], [1.775, 7.772, 1.029], [7.398, 2.505, 10.119], [9.774, 0.484, 9.821]]}}, "run_times": ["r²SCAN response to a field in our DFT code, 4 runs (100 atoms): 27 to 30 s each on one H100."]}